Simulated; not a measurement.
{"formula": "Sc4IrGa12", "space_group": "Im-3m", "property": "Bader charges", "method": {"name": "r²SCAN, with Bader's analysis of the density", "program": "our DFT code", "known_error": "In our tests on over 100 crystals, our DFT code's and VASP's mean charges of an element differed by 0.01 e in the median, and by about 0.3 e at most, in perchlorates, where our DFT code's match a calculation with all the electrons."}, "notes": ["Sites are numbered by element in the order of the structure's list, and are given only where an element's atoms differ by 0.05 e or more.", "A Bader charge is not an oxidation state: in a salt it's usually smaller, and in an alloy it also counts how the atoms share the space.", "Our own script averages the atoms' charges, and gives any maximum of the density on a bond between two like atoms of a non-metal or metalloid to those atoms.", "Electrons between the atoms, as in an electride, count as an atom's unless the density has a maximum there.", "The values leave out spin–orbit coupling."], "structure": {"cell": {"a": 8.321}, "sites": [["Sc", "8c", 0.25, 0.25, 0.25], ["Ir", "2a", 0, 0, 0], ["Ga", "12d", 0.25, 0, 0.5], ["Ga", "12e", 0.2942, 0, 0]], "relaxed_in": "r²SCAN", "starting_structure": "a calculated one from the Alexandria database"}, "values": {"mean_charges_e": {"Sc": 1.48, "Ir": -1.4, "Ga": -0.38}, "charges_of_unlike_sites_e": {"Ga1": -0.49, "Ga2": -0.26}, "mean_basin_volumes_Å3": {"Sc": 11.8, "Ir": 23.1, "Ga": 18.2}}, "ground_state": {"method": "r²SCAN", "program": "our DFT code", "energy_above_hull_meV_per_atom": 14, "magnetic_order": "none"}, "run_times": {"this_property": ["Our DFT code, r²SCAN single point with Bader charges (17 atoms, 7×7×7 k-mesh): 30 s on 4 vCPUs (AMD EPYC)."]}}